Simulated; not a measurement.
{"formula": "W2NCl9", "space_group": "P2_1/c", "property": "relaxed structure and formation energy", "method": {"name": "r²SCAN+rVV10", "program": "dft", "known_error": "On crystals of molecules or chains in our tests, it missed measured formation enthalpies by 0.07 eV per atom and volumes by 3% on average. Its competing phases and elements may have used any of our builds. Put on one zero, their energies agreed within 0.13 meV per atom in nine of ten, but about one magnetic run in fifty ended in another state."}, "notes": ["A learned potential took the relaxation's first steps, and DFT finished it. No distortion of lower symmetry was looked for, except any that an order of spins or orbitals brings, so the crystal may be unstable against one.", "The values with spin–orbit coupling rest on a further run, with no atom moved. All the others leave it out.", "The hull is built from a list of measured and predicted phases of these elements, in the same method. Most of those were relaxed by a learned potential and then loosely by DFT, which in a few left the potential's cell as it was.", "Without a U, a chloride of W may be bound much too strongly: in our one test, r²SCAN+rVV10 made the formation energy of WCl₅ 25% more negative than its measured enthalpy (NIST-JANAF tables).", "In our tests the cohesive energies of 22 transition metals missed by 0.4 eV per atom on average, and a compound carries its elements' errors in proportion.", "The cohesive energy is relative to free atoms, and not to free molecules.", "A label such as W1 counts that element's sites, in the structure's order.", "The formation energy is relative to bcc W, N₂ molecules and Cl₂ molecules.", "Our list of phases has no other structure of this formula, so none was compared."], "caution": "Some of these results are doubtful; see the notes after them.", "values": {"formation_energy_eV_per_atom": -1.07, "energy_above_hull_meV_per_atom": 1, "cohesive_energy_eV_per_atom": 3.85, "band_gap_eV": 1.84, "gap_is_direct": true, "least_direct_gap_eV": 1.84, "density_g_per_cm3": 3.93, "volume_Å3_per_atom": 24.65, "magnetic_order": "none", "formation_energy_with_spin_orbit_eV_per_atom": -1.06, "band_gap_with_spin_orbit_eV": 1.77, "least_direct_gap_with_spin_orbit_eV": 1.77, "dimensions_of_bonding": 0, "is_polar": false, "nearest_neighbours_Å": {"W–N": 1.73, "W–Cl": 2.27}, "neighbours": {"W1": "1 N at 1.73 Å and 5 Cl (4 at 2.27 to 2.40 and 1 at 2.80 Å) [WNCl₅ octahedron, uneven bonds, angles 79 to 100°]", "W2": "1 N at 1.97 Å and 5 Cl (1 at 2.28 and 4 at 2.29 Å) [WNCl₅ octahedron, angles 86 to 94°]", "N": "2 W at 1.73 and 1.97 Å (178° apart)", "Cl1, Cl2, Cl3, Cl5, Cl6, Cl7, Cl8 and Cl9": "1 W at 2.27 to 2.29 Å", "Cl4": "2 W at 2.40 and 2.80 Å (101° apart)"}, "shortest_distances_of_other_pairs_Å": {"W–W": 3.7}, "lowest_mixture_of_other_formulas": [{"formula": "W2NCl8", "space_group": "P-1", "share_of_atoms": 0.688, "formation_energy_eV_per_atom": -1.082, "structure_is_from": "the Materials Project"}, {"formula": "WCl6", "space_group": "R-3", "share_of_atoms": 0.292, "formation_energy_eV_per_atom": -1.119, "structure_is_from": "the Materials Project"}, {"formula": "N2", "space_group": "P4_2/mnm", "share_of_atoms": 0.021, "formation_energy_eV_per_atom": -0.047, "structure_is_from": "the Materials Project"}], "energy_above_that_mixture_meV_per_atom": 1}, "structure": {"cell": {"a": 8.426, "b": 16.747, "c": 11.853, "beta": 134.98}, "sites": [["W", "4e", 0.1962, 0.0914, 0.1497], ["W", "4e", 0.1921, 0.188, 0.6507], ["N", "4e", 0.1916, 0.1947, 0.1466], ["Cl", "4e", -0.0062, 0.5734, 0.2795], ["Cl", "4e", -0.0008, 0.6964, 0.7783], ["Cl", "4e", 0.1421, 0.6902, 0.1129], ["Cl", "4e", 0.1592, 0.5752, 0.6221], ["Cl", "4e", 0.202, 0.0518, 0.6651], ["Cl", "4e", 0.3594, 0.0737, 0.0584], ["Cl", "4e", 0.3787, 0.1899, 0.5754], ["Cl", "4e", 0.4734, 0.6988, 0.5872], ["Cl", "4e", 0.4705, 0.5695, 0.095]], "relaxed_in": "r²SCAN+rVV10", "before_relaxation": {"source": "a calculated one from the Materials Project", "space_group": "P2_1/c", "cell": {"a": 8.736, "b": 16.924, "c": 12.342, "beta": 134.66}, "sites": [["W", "4e", 0.1858, 0.0925, 0.1431], ["W", "4e", 0.1882, 0.1886, 0.6492], ["N", "4e", 0.183, 0.1951, 0.1414], ["Cl", "4e", 0.0001, 0.5751, 0.2906], ["Cl", "4e", 0.0001, 0.6967, 0.785], ["Cl", "4e", 0.1302, 0.6883, 0.1032], ["Cl", "4e", 0.1514, 0.5749, 0.6166], ["Cl", "4e", 0.2023, 0.0536, 0.6665], ["Cl", "4e", 0.3486, 0.0754, 0.059], ["Cl", "4e", 0.3712, 0.19, 0.5788], ["Cl", "4e", 0.4936, 0.7013, 0.6001], ["Cl", "4e", 0.4971, 0.5699, 0.1125]]}}, "notes_on_the_results": {"notes": ["Through its 1 N and 5 Cl, W1 shares an edge with 1 W, and a corner with 1 W (W–N–W 178°). Through its 1 N and 5 Cl, W2 shares a corner with 1 W (W–N–W 178°).", "The strongest bonds, judged by their lengths, form separate W₄N₂Cl₁₈ groups, and the shortest contact between those is Cl–Cl at 3.33 Å.", "The relaxed crystal is itself among the listed phases, one from the Materials Project, and the Materials Project or the COD lists a sample in its space group.", "No moments survive from a start with parallel spins.", "The band gap is direct, at the zone-boundary point k = (0.5, 0.5, 0). Here k is in the reciprocal axes of the conventional cell.", "In our tests on crystals of molecules, so narrow a gap in r²SCAN+rVV10 was typically 25 to 40% narrower than HSE06's."]}, "run_times": {"relaxation_and_ground_state": ["The learned potential PET-MAD, first guess at the structure, which DFT may not use (48 atoms): 17 s on 4 vCPUs (Intel Xeon).", "r²SCAN+rVV10 single point, 2 runs (48 atoms, 8 k-points): 29 s and 86 s (spin-polarised) on 4 vCPUs (Intel Xeon).", "r²SCAN+rVV10 relaxation (48 atoms, 8 k-points, 9 steps): 6 s on one H100 GPU.", "r²SCAN+rVV10 relaxation (48 atoms, 48 k-points, 2 steps): 88 s on 16 vCPUs (AMD EPYC).", "r²SCAN+rVV10 single point with band energies (48 atoms, 8 k-points, bands at 34 k-points): 4 s on one H100 GPU.", "r²SCAN+rVV10 single point with band energies (48 atoms, 8 k-points, bands at 23 k-points): 71 s on 4 vCPUs (Intel Xeon 6975P-C).", "r²SCAN+rVV10 single point with band energies, 3 runs (48 atoms, 8 k-points): from 10 s (bands at 9 k-points) to 17 s (bands at 24 k-points) on 16 vCPUs (AMD EPYC), summing to 37 s.", "r²SCAN+rVV10+SOC single point with band energies (48 atoms, 8 k-points, bands at 12 k-points): 50 s on 16 vCPUs (AMD EPYC).", "Together these used 60 vCPU-minutes and 10 s of an H100."]}}